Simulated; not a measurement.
{"formula": "NaZnP", "space_group": "P4/nmm", "property": "point defect", "of": {"defect": "P on Zn's site"}, "method": {"name": "r²SCAN supercell at one k-point, searched from several starting structures in PBEsol, corrected for its size, and set against HSE06's band edges", "program": "VASP 6.6.1, with our DFT code for the band edges and the permittivity, and pydefect 0.10.1 for the correction"}, "notes": ["Charges from +3 to −3 were calculated, in a supercell of 48 atoms whose images lie 10.6 Å apart. There, at one mean-value k-point, away from Γ, VASP relaxed 26 defect structures with PBEsol, and then, with r²SCAN, the best at each charge that the defect held. A relaxation stops, often at its first step in the second functional, once it is predicted to gain under 4 meV more in the first or 8 meV in the second, and that gain is counted. One that runs out of steps may have up to 50 meV left. The size correction (after Kumagai and Oba) uses a static permittivity of 10.8 to 18.2 by axis.", "The remaining notes are on the crystal's structure and ground state.", "A real form can lie above another if it is made at high pressure or temperature. DFT can also misrank two forms, as r²SCAN puts rutile above anatase, and hcp Co above bcc.", "The gap in r²SCAN is typically 20 to 30% too narrow, by our tests."], "caution": "The crystal's structure or ground state is in some doubt; see the notes after the results.", "structure": {"origin_choice": 2, "cell": {"a": 4.03, "c": 6.864}, "sites": [["Na", "2c", 0.25, 0.25, 0.3552], ["Zn", "2a", 0.75, 0.25, 0], ["P", "2c", 0.25, 0.25, 0.7886]], "relaxed_in": "r²SCAN", "starting_structure": "a calculated one from the Materials Project"}, "values": {"host_band_gap_eV": 1.77, "stable_charges": [3, 2, 1, -1, -3], "further_charges_may_be_stable": true, "transition_levels": [{"charges": "+3/+2", "above_valence_band_eV": 0.31, "below_conduction_band_eV": 1.46}, {"charges": "+2/+1", "above_valence_band_eV": 0.39, "below_conduction_band_eV": 1.37}, {"charges": "+1/-1", "above_valence_band_eV": 0.51, "below_conduction_band_eV": 1.26}, {"charges": "-1/-3", "above_valence_band_eV": 1.37, "below_conduction_band_eV": 0.4}], "formation_energy_with_fermi_level_at_valence_band_top_eV": {"+3": 1.33, "+2": 1.64, "+1": 2.03, "0": 2.91, "-1": 3.05, "-2": 4.49, "-3": 5.79}, "formation_energy_with_fermi_level_in_mid_gap_eV": 2.17, "growth_for_these_energies": {"favours_the_defect": "most", "chemical_potentials_from_elements_at_0_K_eV": {"P": -0.25, "Zn": -0.57}, "in_equilibrium_with": ["solid Na₃P₇ (structure by analogy)", "solid NaP from the Materials Project"]}, "opposite_growth": {"chemical_potentials_from_elements_at_0_K_eV": {"P": -1.26, "Zn": -0.08}, "in_equilibrium_with": ["solid NaZn₁₃ from the Materials Project", "solid Na₁₁Zn₂P₅ (structure by analogy)"], "adds_to_formation_energy_eV": 1.51}, "unpaired_electrons": {"+3": 0, "+2": 1, "+1": 0, "-1": 0, "-3": 0}, "capture_of_a_carrier": {"charge_before": 1, "captures": "electron", "zero_phonon_line_eV": 0.89, "relaxation_energy_eV": 0.71, "mean_phonon_energy_meV": 9, "huang_rhys_factor": 77.0, "classical_barrier_to_nonradiative_capture_eV": 0.01, "emission_peak_if_radiative_eV": null, "emission_width_at_300_K_eV": null}}, "ground_state": {"method": "r²SCAN", "program": "our DFT code", "energy_above_hull_meV_per_atom": 21, "magnetic_order": "none"}, "notes_on_the_results": {"notes": ["Aligned by the mean electrostatic potential, HSE06's valence-band top lies 0.28 eV below r²SCAN's, and its conduction-band bottom 0.27 eV above r²SCAN's, whose gap is 1.21 eV with the supercell's settings. Unless it is said below, a deep level stays put while those edges move, so its depth changes by that edge's shift.", "The level (+1/−1) takes more than one electron at once (negative U), and there the charge 0 lies 0.37 eV higher. The level (−1/−3) takes more than one electron at once, but there the charge −2 lies 0.07 eV higher, so near that a negative U isn't shown.", "At a charge of +3, it has 4 P at 2.21 Å and 4 Zn at 3.01 Å, where Zn had 4 P at 2.48 Å and 4 Zn at 2.85 Å. At a charge of +2, with one unpaired electron and 63% of the atoms' spin on five P, it has 4 P at 2.33 Å and 4 Zn at 2.96 Å, where Zn had 4 P at 2.48 Å and 4 Zn at 2.85 Å. At a charge of +1, it has 4 P at 2.43 to 2.46 Å and 4 Zn at 2.92 Å, where Zn had 4 P at 2.48 Å and 4 Zn at 2.85 Å. At a charge of −1, it has 1 P at 2.21 Å and 3 Zn at 2.41 to 2.51 Å, where Zn had 4 P at 2.48 Å and 4 Zn at 2.85 Å (of which 2 Zn are now 4.56 Å away and 3 P are now 4.05 to 4.16 Å away), and lies 2.4 Å off the site, and one P atom has moved 2.2 Å away from the defect's site, and two P have formed a bond of 2.26 Å. At a charge of −3, it has 1 P at 2.07 Å and 3 Zn at 2.30 to 2.33 Å, where Zn had 4 P at 2.48 Å and 4 Zn at 2.85 Å (of which 2 Zn are now 4.47 Å away and 3 P are now 3.90 to 4.20 Å away), and lies 2.2 Å off the site, and one P atom has moved 1.3 Å away from the defect's site.", "At a charge of +1 the defect can capture an electron from the conduction-band bottom, which frees 0.89 eV. The atoms then move, by 3.9 amu^½ Å in mass-weighted distance, and give 0.71 eV to phonons, so the emission peaks at 0.18 eV. Of that relaxation, 0.11 eV is the correction for the cell's size, mostly for the ions' polarisation beyond it. The motion and its forces are only those within the cell. By the forces that set off that motion, the phonons' mean energy is 9 meV, and so the Huang–Rhys factor is 77. That makes the band 0.19 eV wide at half its height in the cold, and 0.45 eV at 300 K. The two states' parabolas cross 0.01 eV up, which is the classical barrier to capture without light. Any error in HSE06's gap passes into these energies. This capture is at the level (+1/0), 0.88 eV above the valence-band top and 0.89 eV below the conduction-band bottom. That isn't among the levels above, since the state at a charge of 0 misses being stable by 0.37 eV where it comes nearest. In that state, with one unpaired electron and 40% of the atoms' spin on one P, it has 3 P at 2.37 to 2.45 Å, 2 Zn at 2.70 to 2.73 Å and 1 Na at 2.83 Å, where Zn had 4 P at 2.48 Å and 4 Zn at 2.85 Å (of which 2 Zn are now 3.10 to 3.14 Å away and 1 P is now 3.16 Å away), and lies 0.5 Å off the site. Stiff modes rule the phonons' mean energy, so the Huang–Rhys factor is a lower bound. By these energies so much of what the capture frees goes to phonons that it would hardly give light, so its peak and width are only for information. In our tests in GaN, this method's emission peaks were 0.15 to 0.9 eV too low.", "The charge +2 is stable by only 0.04 eV, which is within this method's error, so it may not be stable at all. At a charge of −1 and −3 it has moved so far that it is really an interstitial beside a vacancy. Only the nearest neighbours are listed, so longer bonds may be left out.", "The remaining notes are on the crystal's structure and ground state.", "The crystal lies 21 meV per atom above another structure of this formula, one built by analogy with a form of KZnP, in space group P6_3/mmc."], "on_the_method": {"known_error": "This sort of defect wasn't checked systematically, but donors' levels deeper than 0.1 eV were 0.4 eV from measured ones on average, and anion vacancies' 0.6 eV; formation energies were 0.5 eV off for Schottky and Frenkel pairs, nearly all in halides, and a like calculation of neutral oxygen vacancies was 0.8 eV off."}}, "run_times": {"this_property": ["Our DFT code, r²SCAN single point (6 atoms, 96 k-points): 4 s on 4 vCPUs (AMD EPYC).", "Our DFT code, HSE06 single point with band energies (6 atoms, 128 k-points, bands at 3 k-points): 28 s on 16 vCPUs (AMD EPYC).", "Our DFT code, r²SCAN single point with band energies (6 atoms, 245 k-points, bands at 4 k-points): 4 s on 4 vCPUs (AMD EPYC).", "Our DFT code, r²SCAN DFPT Γ-point phonons, permittivity and Born charges with their ground state (6 atoms, 192 k-points, 1,352-point k-mesh for the density and further k-points of its own for the field's response): 36 s on 16 vCPUs (Intel Xeon).", "pydefect, finite-size charge corrections, 30 runs: 2 to 3 s each on 4 vCPUs (AMD EPYC), summing to 75 s.", "Its runs, timed or not, include those on the perfect crystal, and any on an element, but not those behind its hull of competing phases."]}}